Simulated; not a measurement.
{"formula": "Ti3Nb2Pt", "space_group": "Cmmm", "property": "electric field gradients and quadrupole couplings", "method": {"name": "r²SCAN", "program": "dft", "known_error": "These runs use's own PAW data, which differ from the ground state's."}, "notes": ["The gradients are for atoms at rest. Vzz is the tensor's principal value of largest size. A coupling is the size of eQVzz/h, for the isotope's tabulated quadrupole moment Q (Stone, IAEA, INDC(NDS)-0833, 2021). A site's number counts its element's sites in the structure's order.", "Spin–orbit coupling is left out, which can move the gradients at and beside Pt. In our tests it moved some heavy elements' by next to nothing, and Bi's in Bi₂Se₃ by over half.", "We haven't compared a gradient at Pt with measurement, so the known error doesn't cover it."], "values": {"sites": {"Ti1": {"Vzz_1e21_V_per_m2": -0.95, "asymmetry": 0.1, "isotope": "49Ti", "quadrupole_coupling_size_MHz": 5.65, "highest_NQR_line_MHz": 1.21}, "Ti2": {"Vzz_1e21_V_per_m2": 1.22, "asymmetry": 0.23, "isotope": "49Ti", "quadrupole_coupling_size_MHz": 7.27, "highest_NQR_line_MHz": 1.55}, "Nb1": {"Vzz_1e21_V_per_m2": 3.2, "asymmetry": 0.04, "isotope": "93Nb", "quadrupole_coupling_size_MHz": 24.8, "highest_NQR_line_MHz": 4.13}, "Nb2": {"Vzz_1e21_V_per_m2": -7.03, "asymmetry": 0.1, "isotope": "93Nb", "quadrupole_coupling_size_MHz": 54.4, "highest_NQR_line_MHz": 9.06}, "Nb3": {"Vzz_1e21_V_per_m2": 5.73, "asymmetry": 0.02, "isotope": "93Nb", "quadrupole_coupling_size_MHz": 44.3, "highest_NQR_line_MHz": 7.39}, "Pt": {"Vzz_1e21_V_per_m2": -12.4, "asymmetry": 0.02, "Vzz_axis": "along c"}}}, "structure": {"cell": {"a": 4.468, "b": 13.519, "c": 6.546}, "sites": [["Ti", "4k", 0, 0, 0.2582], ["Ti", "8n", 0, 0.3313, 0.2556], ["Nb", "2b", 0.5, 0, 0], ["Nb", "2c", 0.5, 0, 0.5], ["Nb", "4i", 0, 0.1672, 0], ["Pt", "4j", 0, 0.1672, 0.5]], "relaxed_in": "r²SCAN", "starting_structure": "a calculated one from the Alexandria database"}, "ground_state": {"method": "r²SCAN", "program": "dft", "energy_above_hull_meV_per_atom": 94, "magnetic_order": "none"}, "notes_on_the_results": {"notes": ["By Löwdin's projections in the DFT code, Pt's d orbitals hold 8.86 electrons, and dxy + dx²−y² − (dxz + dyz)/2 − dz² is +0.02, with z along the axis of Vzz. These counts move charge from anions to cations, so they compare only between sites with like neighbours, and to about 0.03 electron. A positive imbalance makes Vzz more positive, but uneven p orbitals, which aren't counted, often outweigh it.", "The gradient at Pt is what is left of large parts that cancel.", "At Ti1, Ti2, Nb1, Nb2 and Nb3, a coarser mesh of k-points may change the gradient by up to a quarter, or by 0.04 × 10²¹ V/m² where it is small."]}, "run_times": {"this_property": ["r²SCAN single point with electric field gradients (12 atoms, 960 k-points): 2.0 min on 4 vCPUs (Intel Xeon).", "r²SCAN single point with electric field gradients on a coarser k-mesh as a check (12 atoms, 480 k-points): 73 s on 4 vCPUs (Intel Xeon).", "r²SCAN single point (12 atoms, 480 k-points): 26 s on 16 vCPUs (Intel Xeon).", "Together these used 20 vCPU-minutes."]}}